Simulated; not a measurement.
{"formula": "SrSn2P2", "space_group": "P-3m1", "property": "optical response and colour of a metal", "method": {"name": "r²SCAN+rVV10", "program": "dft", "known_error": "In our tests on 21 metals, its reflectance near 633 nm missed the measured one by 4 percentage points in the median, but by 19 to 28 in copper, TiN and AuAl₂, and in an earlier test by 38 in VN."}, "notes": ["The spectrum is that of independent particles, without local fields or spin–orbit coupling. The free electrons' damping isn't calculated, but taken as 0.1 eV. The transitions between bands are smeared by 0.1 eV, and their lifetimes, which would smooth peaks and dips, are left out.", "A reflectance is a flat surface's at normal incidence, and the colour is that of its mirror reflection in daylight. They and ε are means over polarisations. The film is free-standing and has that mean ε, and the sunlight is AM1.5G. The sphere is far smaller than the wavelength, and a value for a range is a mean over photon energy.", "Local fields would change ε most for light polarised perpendicular to its layers."], "caution": "Some of these results are doubtful; see the notes after them.", "structure": {"cell": {"a": 4.019, "c": 9.739}, "sites": [["Sr", "1a", 0, 0, 0], ["Sn", "2d", "1/3", "2/3", 0.3437], ["P", "2d", "1/3", "2/3", 0.7975]], "relaxed_in": "r²SCAN+rVV10", "starting_structure": "a calculated one from the Open Quantum Materials Database"}, "values": {"unscreened_plasma_energy_of_free_electrons_eV": null, "polarisation_of_plasmon_and_onset": "none, as they are those of the mean ε", "lowest_plasmon_eV": null, "interband_onset_eV": 1.23, "reflectance_percent": {"450 nm": 45, "550 nm": 39, "633 nm": 38, "650 nm": 38}, "permittivity_at_633_nm": {"ε1": 16, "ε2": 5.4}, "interband_ε2": {"0.5 eV": 0.02, "0.75 eV": 0.23, "1 eV": 0.55, "1.25 eV": 1.1, "1.5 eV": 3.7, "2 eV": 5.5, "3 eV": 18, "5 eV": 9.7}, "colour_CIELAB": {"L*": 69, "a*": 0, "b*": -6, "C*": 6}, "sunlight_absorbed_by_an_opaque_piece_percent": 61, "daylight_through_a_10_nm_film_percent": 39, "width_of_hyperbolic_range_eV": 0.0, "absorption_of_a_small_sphere_in_water_um2_per_um3": {"400 to 700 nm": 4.7, "700 to 1350 nm": 0.9}, "mean_interband_ε2_from_800_to_2500_nm": 0.99}, "ground_state": {"method": "r²SCAN+rVV10", "program": "dft", "energy_above_hull_meV_per_atom": 38, "magnetic_order": "none"}, "notes_on_the_results": {"notes": ["In this method it is a semimetal, whose few free carriers depend on how the Fermi level is smeared. Their plasma energy comes out about 0.4 eV (0.3 across c and 0.4 along c), which is too rough to count as a value, and the plasmon gets none either.", "Up to 8 eV, the mean ε₂ of the transitions between bands has a local peak of 25 at 3.8 eV. It first reaches 1 at 1.23 eV.", "The absorption of a small sphere of it in water has no strong, clear peak between 0.5 and 5 eV, but rises to 49 μm² per μm³ by 5 eV. The sphere's plasmon needs ε₁ near −3.5 and a small ε₂.", "From 3.96 eV to 4.11 eV, ε₁ is negative for one polarisation and positive for another. But to count as hyperbolic it has to be larger in size than ε₂ in both, and no such range is 0.05 eV wide. Within that stretch it comes nearest at 4.05 eV, where ε is −2.2 + 26i across c and 2.1 + 22i along c.", "The remaining notes are on the crystal's structure and ground state.", "The crystal lies 38 meV per atom above another structure of this formula, one built by analogy with a form of SrSn₂As₂, in space group R-3m.", "The ground state's bands, in r²SCAN+rVV10, touch or overlap only slightly, and that functional can close a real gap."]}, "run_times": {"this_property": ["r²SCAN+rVV10 single point with independent-particle optics (5 atoms, 605 k-points, 67 bands, k·p interpolation between the k-points): 34 s on 4 vCPUs (AMD EPYC)."]}}